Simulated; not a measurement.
{"formula": "Hg2TeBr3", "space_group": "P2_1/c", "property": "orbital make-up of the electronic states", "method": {"name": "r²SCAN+rVV10, with Löwdin's projections of the states", "program": "our DFT code", "known_error": "In our tests on 61 crystals, our DFT code and VASP agreed within 0.05 eV on a centre and 1 point on a share nine times in ten, but another choice of orbitals often changes a share by 10 to 60% of itself, and typically moves a centre by 0.1 eV, or by 0.3 for an early metal's d and 0.7 for a metal's p."}, "notes": ["Our DFT code projects the states on free atoms' orbitals, made orthogonal by Löwdin's method, and our own script averages over energy, so counts and shares are approximate.", "A shell's centre is the mean energy of the middle 80% of its filled states, over all its element's atoms, and its marks are the means around their 10% and 90% points. Its count includes its share of the bonds, so a formally empty shell has one too.", "Energies are from the valence-band top, and states are counted down to −17 eV. A shell may have gaps between its marks, so its centre is a mean and needn't be a level. Weight in a distant band can pull a mark far out, and the centre too.", "The shares of the highest filled and the lowest empty state are means over any states that are degenerate with them. Those within 0.3 eV can differ, since a flatter band nearby can outweigh that state.", "The rest of the states lies in shells that aren't named, such as most elements' outer s, or in no orbital, as between the atoms. Most metals' empty p shells aren't projected on, so their neighbours' counts and shares take in part of that weight.", "These states are calculated without spin–orbit coupling, which would split Br 4p, Hg 5d and Te 5p.", "The remaining notes are on the crystal's structure and ground state.", "The gap of a halide in r²SCAN+rVV10 is typically 25 to 35% too narrow, by our tests."], "caution": "The crystal's structure or ground state is in some doubt; see the notes after the results.", "values": {"filled_shells": {"Hg 5d": {"electrons_per_atom": 10.0, "centre_eV": -5.9, "lower_mark_eV": -6.4, "upper_mark_eV": -4.9}, "Te 5s": {"electrons_per_atom": 1.9, "centre_eV": -10.85, "lower_mark_eV": -12.1, "upper_mark_eV": -5.8}, "Te 5p": {"electrons_per_atom": 4.1, "centre_eV": -2.4, "lower_mark_eV": null, "upper_mark_eV": -0.4}, "Br 4p": {"electrons_per_atom": 5.6, "centre_eV": -1.6, "lower_mark_eV": -4.2, "upper_mark_eV": -0.5}}, "shares_within_0.3_eV_of_the_valence_band_top_percent": {"Br 4p": 62, "Te 5p": 26, "Hg 5d": 5, "the rest": 6}, "shares_within_0.3_eV_of_the_conduction_band_bottom_percent": {"Te 5p": 73, "Br 4p": 7, "Te 5s": 2, "Hg 5d": 1, "the rest": 17}, "shares_of_the_highest_filled_state_percent": {"Br 4p": 58, "Te 5p": 28, "Hg 5d": 5, "the rest": 8}, "shares_of_the_lowest_empty_state_percent": {"Te 5p": 64, "Br 4p": 6, "Te 5s": 3, "Hg 5d": 2, "the rest": 24}}, "structure": {"cell": {"a": 7.517, "b": 10.004, "c": 11.576, "beta": 122.09}, "sites": [["Hg", "4e", -0.0381, 0.1884, 0.0274], ["Hg", "4e", 0.4683, 0.065, 0.6542], ["Te", "4e", 0.0891, 0.0632, 0.6273], ["Br", "4e", 0.2356, 0.7438, 0.7632], ["Br", "4e", 0.2656, 0.021, 0.0142], ["Br", "4e", 0.3488, 0.1539, 0.3675]], "relaxed_in": "r²SCAN+rVV10", "starting_structure": "a calculated one from the Materials Project"}, "ground_state": {"method": "r²SCAN+rVV10", "program": "our DFT code", "energy_above_hull_meV_per_atom": 0, "magnetic_order": "none"}, "notes_on_the_results": {"notes": ["Part of Te 5p lies far down, among the s bands, which pull its lower mark down to −5.9 eV, so that isn't given as a value.", "The remaining notes are on the crystal's structure and ground state.", "The crystal's relaxation moved far from the starting structure."]}, "run_times": {"this_property": ["Our DFT code, r²SCAN+rVV10 single point with density of states (24 atoms, 36 k-points, 288-point k-mesh for the density of states): 97 s on 16 vCPUs (AMD EPYC)."]}}